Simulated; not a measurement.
{"formula": "FeZrF6", "space_group": "Immm", "property": "effective masses", "method": {"name": "r²SCAN+U without spin–orbit coupling or phonons, as the bare bands' conductivity masses, averaged over each edge's carriers at 300 K", "program": "The DFT code and BoltzTraP2 26.3.1"}, "notes": ["A carrier's mass is the harmonic mean over directions.", "The distance to the next band is the least at one k-point, among the states within 0.1 eV of the edge.", "The masses are averaged over magnetic domains.", "The moments are held in their order, which a real crystal may have lost at 300 K. Another order, even of nearly the same energy, can halve or double a heavy mass.", "Values are capped at 50 mₑ. A heavier mass is only rough, and the interpolation's noise can make it far too light.", "These masses can depend strongly on the U, and with the same U two codes differed by a quarter in one of our tests. Real carriers in such a crystal may hop as small polarons, which are left out.", "The remaining notes are on the crystal's structure and ground state.", "In our tests on five chlorides and bromides, the gap in r²SCAN with a U was up to 1.5 eV too narrow. We have tested no fluoride, whose gap may be several eV too narrow.", "r²SCAN+U can choose the wrong magnetic order, or give one to a crystal that really has none.", "With a U, an order of the d orbitals can distort a crystal far more than it really does."], "caution": "Some of these results are doubtful; see the notes after them.", "structure": {"cell": {"a": 5.681, "b": 5.828, "c": 8.191}, "sites": [["Fe", "2a", 0, 0, 0], ["Zr", "2c", 0.5, 0.5, 0], ["F", "4i", 0, 0, 0.255], ["F", "8n", 0.2492, 0.2553, 0]], "relaxed_in": "r²SCAN+U (U = 2.5 eV on Fe)", "starting_structure": "a calculated one from the Materials Project"}, "values": {"electron_mass_mₑ": 5.6, "electron_masses_by_direction_mₑ": {"along b": 2.0, "along c": "over 50", "along a": "over 50"}, "electron_density_of_states_mass_mₑ": 9.6, "effective_density_of_conduction_states_at_300_K_per_cm3": 7.4e+20, "distance_to_the_next_conduction_band_of_its_spin_eV": 0.02, "hole_mass_mₑ": 28, "hole_masses_by_direction_mₑ": {"along c": 18, "along a": 38, "along b": 40}, "hole_density_of_states_mass_mₑ": 16, "effective_density_of_valence_states_at_300_K_per_cm3": 1.7e+21, "distance_to_the_next_valence_band_of_its_spin_eV": 2.2}, "ground_state": {"method": "r²SCAN+U", "program": "dft", "energy_above_hull_meV_per_atom": 22, "magnetic_order": "antiferromagnetic"}, "notes_on_the_results": {"notes": ["Electrons: 1.97 mₑ along b, 68 along c and 98 along a, with a harmonic mean of 5.63. Their density-of-states mass, with all bands and valleys, is 9.57 mₑ. At the edge's own wavevector, the next band of its spin lies 0.09 eV higher. Among the states within 0.1 eV of the edge, that vertical distance falls to about 0.02 eV.", "The magnetic cell is twice as large as the crystal's primitive cell. That folds the bands, so the next band can be the same one, brought from another wavevector.", "The remaining notes are on the crystal's structure and ground state.", "The crystal's relaxation began in space group Fm-3m with 8 atoms in the primitive cell, and didn't keep that symmetry."], "on_the_method": {"known_error": "We have no test on magnets or on bands as narrow as its electrons' and holes', whose masses depend strongly on the functional and the U, and whose real carriers often hop as small polarons."}}, "run_times": {"this_property": ["r²SCAN+U single point with band energies, 5 runs (16 atoms, 192 k-points, spin-polarised): from 17 s (bands at 1 k-point) to 54 s (bands at 297 k-points) on 16 vCPUs (AMD EPYC), summing to 3.1 min.", "BoltzTraP2, band interpolation and Boltzmann transport (16 atoms, 8 bands, 314 irreducible k-points): 5 s on 4 vCPUs (Intel Xeon).", "Together these used 50 vCPU-minutes."]}}